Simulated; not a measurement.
{"formula": "AuI", "space_group": "P4_2/ncm", "property": "relaxed structure and formation energy", "method": {"name": "r²SCAN+rVV10", "program": "our DFT code", "known_error": "On layered crystals in our tests, it missed measured formation enthalpies by 0.08 eV per atom and volumes by 1.9% on average. Its competing phases and elements may have used one too. Put on one zero, their energies agreed within 0.13 meV per atom in nine of ten, but about one magnetic run in fifty ended in another state."}, "notes": ["A learned potential took the relaxation's first steps, and DFT finished it. No distortion of lower symmetry was looked for, except any that an order of spins or orbitals brings, so the crystal may be unstable against one.", "The values with spin–orbit coupling rest on a further run, with no atom moved. All the others leave it out. In our tests on six compounds, our DFT code and VASP differed by 0.01 eV per atom on average in the coupling's effect on the formation energy.", "The hull is built from a list of measured and predicted phases of these elements, in the same method. Most of those were relaxed by a learned potential and then loosely by DFT, which in a few left the potential's cell as it was.", "In our tests the cohesive energies of 22 transition metals missed by 0.4 eV per atom on average, and a compound carries its elements' errors in proportion.", "The formation energy is relative to fcc Au and solid I₂.", "In our tests on compounds of Rh, Ir, Pd, Pt or Au with oxygen or a halogen, the gap in r²SCAN+rVV10 was typically 30 to 50% narrower than HSE06's, which may itself be too wide.", "With spin–orbit coupling a gap in r²SCAN+rVV10 is usually too narrow, so it needn't be nearer the real one than the gap without."], "values": {"formation_energy_eV_per_atom": -0.029, "energy_above_hull_meV_per_atom": 4, "cohesive_energy_eV_per_atom": 2.66, "band_gap_eV": 1.59, "gap_is_direct": false, "least_direct_gap_eV": 2.0, "density_g_per_cm3": 8.43, "volume_Å3_per_atom": 31.91, "magnetic_order": "none", "formation_energy_with_spin_orbit_eV_per_atom": 0.005, "band_gap_with_spin_orbit_eV": 1.38, "least_direct_gap_with_spin_orbit_eV": 1.82, "dimensions_of_bonding": 2, "is_polar": false, "nearest_neighbours_Å": {"Au–I": 2.63}, "neighbours": {"Au": "2 I at 2.63 Å (180° apart) and 4 Au at 3.00 Å", "I": "2 Au at 2.63 Å (70° apart)"}, "lowest_mixture_of_other_formulas": [{"formula": "AuI3", "space_group": "P2_1/c", "share_of_atoms": 0.667, "formation_energy_eV_per_atom": -0.049, "structure_is_by_analogy": true}, {"formula": "Au", "share_of_atoms": 0.333}], "energy_above_that_mixture_meV_per_atom": 4}, "measured": ["Measured at an unlisted temperature: a = 4.350 Å and c = 13.730 Å (Wyckoff, Crystal Structures, volume 1, 1963; COD 9008986). The relaxed volume is 1.8% smaller. In the measured cell, the relaxed fractional coordinates put every atom within 0.01 Å of its measured place.", "The measured enthalpy of formation is 0 eV per atom, at 298 K, taken here to be of the form with space group P4_2/ncm (quoted by the CRC Handbook of Chemistry and Physics, 2000).", "The measured quadrupole splitting of its Au atoms is 3.94 mm/s, by Mössbauer spectroscopy (assessed by Bartunik and Kaindl, Lawrence Berkeley Laboratory Report LBL-3438, 1974).", "A measured enthalpy of formation is usually for about 298 K, and from the elements in their standard states. It includes zero-point motion and the heat that the compound and its elements take up from 0 K, which a calculated formation energy leaves out.", "Measured: cohesive energy 501 kJ/mol (heats of formation).", "Measured: cohesive energy 501 kJ/mol, or 2.6 eV per atom (heats of formation).", "Measured: cohesive energy 117.4 kcal/mol (298 K).", "Measured: density 8.25 g/cm³ (tetragonal).", "Measured: formation enthalpy 0.2 kcal/mol (298 K).", "Measured: volume 32.48 Å³/atom (diffraction)."], "structure": {"origin_choice": 2, "cell": {"a": 4.249, "c": 14.137}, "sites": [["Au", "4c", 0, 0, 0.5], ["I", "4e", 0.25, 0.25, 0.1528]], "relaxed_in": "r²SCAN+rVV10", "before_relaxation": {"source": "a measured one from the Crystallography Open Database", "space_group": "P4_2/ncm", "origin_choice": 2, "cell": {"a": 4.35, "c": 13.73}, "sites": [["Au", "4c", 0, 0, 0.5], ["I", "4e", 0.25, 0.25, 0.153]]}}, "notes_on_the_results": {"notes": ["The strongest bonds, judged by their lengths, form layers, and the shortest contact between those is I–I at 4.07 Å.", "Another structure of this formula, one from Alexandria in space group Cmme, lies 2 meV per atom above the crystal, which counts as a tie, and has nearly the same volume.", "The relaxed crystal is itself among the listed phases, one from the Materials Project, and the Materials Project or the COD lists a sample in its space group.", "No moments survive from a start with parallel spins.", "The band gap is indirect, from Γ to a point near k = (0.47, 0, 0). The least direct gap lies at Γ. Here k is in the reciprocal axes of the conventional cell."]}, "run_times": {"relaxation_and_ground_state": ["Our DFT code, r²SCAN+rVV10 single point, 2 runs (8 atoms, 32 k-points): 6 s and 15 s (spin-polarised) on 4 vCPUs (AMD EPYC).", "Our DFT code, r²SCAN+rVV10 relaxation (8 atoms, 32 k-points, 8 steps): 15 s on 4 vCPUs (AMD EPYC).", "Our DFT code, r²SCAN+rVV10 relaxation (8 atoms, 144 k-points, 4 steps): 7 s on 16 vCPUs (AMD EPYC).", "Our DFT code, r²SCAN+rVV10 single point with band energies, 3 runs (8 atoms, 32 k-points): from 7 s (bands at 7 k-points) to 12 s (bands at 42 k-points) on 4 vCPUs (AMD EPYC), summing to 28 s.", "Our DFT code, r²SCAN+rVV10+SOC single point with band energies, 2 runs (8 atoms, 32 k-points): 6 s (with a search for the band edges over many further k-points) and 7 s (bands at 11 k-points) on 16 vCPUs.", "Together these used 9.6 vCPU-minutes."]}}